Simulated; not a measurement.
{"formula": "LaSeS", "space_group": "P4/nmm", "property": "plasma frequency and Fermi velocity", "method": {"name": "r²SCAN", "program": "The DFT code and BoltzTraP2 26.3.1", "known_error": "In our tests on 28 metals, its plasma frequencies missed the measured ones by 13% in the median and were mostly too high, most of all in the magnets Fe and FeSn, at 1.7 and 2.6 times the measured."}, "notes": ["BoltzTraP2 interpolated the bands from 864 irreducible k-points. The sums over the Fermi surface are at 300 K, without spin–orbit coupling. The plasma frequency is Drude's, unscreened. All electrons are taken to have one mean free path λ, which isn't calculated. Correlations that make electrons heavier are left out."], "caution": "The crystal's structure or ground state is in some doubt; see the notes after the results.", "values": {"plasma_frequency_eV": 5.23, "rms_fermi_velocity_1e5_m_per_s": 12.5, "resistivity_times_mean_free_path_1e-16_ohm_m2": 23.3, "lowest_plasma_frequency_eV": 0.52, "highest_plasma_frequency_eV": 6.39, "resistivity_times_mean_free_path_along_best_axis_1e-16_ohm_m2": 15.7, "resistivity_times_mean_free_path_along_worst_axis_1e-16_ohm_m2": 738}, "structure": {"origin_choice": 2, "cell": {"a": 4.145, "c": 8.463}, "sites": [["La", "2c", 0.25, 0.25, 0.2855], ["Se", "2a", 0.75, 0.25, 0], ["S", "2c", 0.25, 0.25, 0.6341]], "relaxed_in": "r²SCAN", "starting_structure": "a calculated one from the Alexandria database"}, "ground_state": {"method": "r²SCAN", "program": "dft", "energy_above_hull_meV_per_atom": 32, "magnetic_order": "none"}, "notes_on_the_results": {"notes": ["The plasma frequency is 6.39 eV in the ab plane and 0.52 along c, with a root mean square of 5.23. On their own k-mesh, these sums have 0.16 states per eV and atom at the Fermi level.", "The resistivity times λ is 15.7 × 10⁻¹⁶ Ω m² in the ab plane and 738 along c, with a harmonic mean of 23.3.", "The remaining notes are on the crystal's structure and ground state.", "The crystal lies 32 meV per atom above another structure of this formula, one from the Materials Project in space group P2_1/c."]}, "run_times": {"this_property": ["r²SCAN single point with band energies, 2 runs (6 atoms, 294 k-points): 11 s (bands at 60 k-points) and 14 s (bands at 147 k-points) on 4 vCPUs (AMD EPYC).", "r²SCAN single point with band energies, 5 runs (6 atoms, 294 k-points): from 8 s (bands at 320 k-points) to 13 s (bands at 864 k-points) on 16 vCPUs (AMD EPYC), summing to 51 s.", "BoltzTraP2, band interpolation and Boltzmann transport, 4 runs (6 atoms): from 4 s (2 bands, 60 irreducible k-points) to 9 s (3 bands, 864 irreducible k-points) on 4 vCPUs (AMD EPYC), summing to 24 s.", "Together these used 17 vCPU-minutes."]}}